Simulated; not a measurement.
{"formula": "Ba2YInTe5", "space_group": "Cmc2_1", "property": "relaxed structure and ground state", "method": {"name": "BEEF-vdW", "program": "VASP 6.6.1", "in_general": "The crystal is relaxed with density functional theory in VASP, a plane-wave PAW code, using BEEF-vdW, a nonlocal van der Waals functional that was trained on molecules, solids and surfaces, with spin. DFT starts from a learned potential's guess (PET-MAD or PET-OMat) where that lies near the starting structure, and from the starting structure too where the guess goes far. A few collinear magnetic orders are tried wherever a moment survives, and the relaxation keeps the starting symmetry unless such an order lowers it. All this is at 0 K, for perfectly ordered crystals, without zero-point energy, spin–orbit coupling or a Hubbard U. VASP gives the energies, forces and stresses, and our own optimiser moves the atoms and the cell, with the stress corrected for the finite cutoff.", "caveats": ["Spin–orbit coupling, which is left out, may narrow this gap. In our tests on 257 tellurides, pooled over methods from PBE and r²SCAN to hybrids and G₀W₀, it took 0.2 eV off the gap in the median, and up to 0.6."]}, "structure": {"cell": {"a": 4.606, "b": 20.68, "c": 14.449}, "sites": [["Ba", "4a", 0, 0.1203, 0], ["Ba", "4a", 0, 0.1297, 0.3649], ["Y", "4a", 0, 0.2094, 0.6614], ["In", "4a", 0, 0.4425, 0.2485], ["Te", "4a", 0, 0.0508, 0.6304], ["Te", "4a", 0, 0.292, 0.0193], ["Te", "4a", 0, 0.3087, 0.3139], ["Te", "4a", 0, 0.3548, 0.6798], ["Te", "4a", 0, 0.4966, 0.92]], "relaxed_in": "BEEF-vdW", "starting_structure": "a measured one from the Crystallography Open Database", "before_relaxation": {"space_group": "Cmc2_1", "cell": {"a": 4.514, "b": 20.087, "c": 14.093}, "sites": [["Ba", "4a", 0, 0.119, 0], ["Ba", "4a", 0, 0.1306, 0.3666], ["Y", "4a", 0, 0.2092, 0.6642], ["In", "4a", 0, 0.4444, 0.2483], ["Te", "4a", 0, 0.0492, 0.6314], ["Te", "4a", 0, 0.292, 0.0205], ["Te", "4a", 0, 0.31, 0.3173], ["Te", "4a", 0, 0.3569, 0.6813], ["Te", "4a", 0, 0.4957, 0.9205]]}}, "values": {"volume_Å3_per_atom": 38.23, "density_g_per_cm3": 5.39, "formation_energy_eV_per_atom": -1.347, "band_gap_eV": 0.76, "least_direct_gap_eV": 0.76, "magnetic_order": "none"}, "measured": ["Measured at 153 K: a = 4.514 Å, b = 20.087 Å and c = 14.093 Å (Yin et al., Inorganic Chemistry, 2012; COD 4330894). The relaxed volume is 7.7% larger. In the measured cell, the relaxed fractional coordinates put every atom within 0.05 Å of its measured place."], "notes_on_the_results": {"notes": ["Relaxed Ba₂YInTe₅: space group Cmc2_1, 18 atoms in the primitive cell, 38.23 Å³ per atom, 5.39 g/cm³", "Neighbours: Ba1 and Ba2 have 8 Te at 3.51 to 4.17 Å. Y has 6 Te at 3.02 to 3.31 Å [YTe₆ octahedron, angles 84 to 97°]. In has 4 Te (1 at 2.78, 2 at 2.87 and 1 at 2.92 Å) [InTe₄, with angles of 98, 104, 107 and 121°]. Te1 has 2 In at 2.87 Å (107° apart), 1 Y at 3.31 Å and 2 Ba at 4.01 and 4.17 Å. Te2 has 2 Y at 3.09 Å (97° apart) and 3 Ba (1 at 3.56 and 2 at 3.59 Å). Te3 has 1 In at 2.92 Å, 2 Y at 3.21 Å and 3 Ba (1 at 3.78 and 2 at 3.83 Å). Te4 has 1 Y at 3.02 Å and 4 Ba (2 at 3.51 and 2 at 3.54 Å). Te5 has 1 In at 2.78 Å and 4 Ba (2 at 3.57 and 2 at 3.63 Å).", "Formation energy: −1.347 eV per atom, from bcc Ba (space group Im-3m), hcp Y (space group P6_3/mmc), tetragonal In (space group I4/mmm) and trigonal Te (space group P3_121).", "Magnetism: no moments survive from a start with parallel spins.", "Band gap (BEEF-vdW): 0.76 eV, direct, at Γ. Spin–orbit coupling, which is left out, may narrow this gap. In our tests on 257 tellurides, pooled over methods from PBE and r²SCAN to hybrids and G₀W₀, it took 0.2 eV off the gap in the median, and up to 0.6."]}, "run_times": {"this_calculation": ["VASP, BEEF-vdW single point, 2 runs (18 atoms): 2.8 min (10 k-points, spin-polarised, light settings) and 6.0 min (40 k-points) on 32 vCPUs (AMD EPYC).", "The learned potential PET-OMat, finite-difference Hessian to precondition DFT's relaxation, 2 runs (18 atoms): 11 to 14 s each on 4 vCPUs (AMD EPYC).", "VASP, BEEF-vdW relaxation, 2 runs (18 atoms): 14 min (40 k-points, 4 steps) and 31 min (20 k-points, 11 steps) on 32 vCPUs (AMD EPYC).", "VASP, BEEF-vdW single point with band energies (18 atoms, 40 k-points, bands at 82 k-points): 8.3 min on 32 vCPUs (Intel Xeon).", "Together these used 33 vCPU-hours."]}}